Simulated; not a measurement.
{"material": "amorphous SiO₂/largely crystalline HfO₂ with an oxide layer of 75% Sr and 25% Pr", "family": "dipole layers between amorphous silica and largely crystalline hafnia", "design": {"dopant": "Sr", "codopant": "Pr", "share": 25}, "added_cations_1e14_per_cm2": {"Pr": 1.81, "Sr": 5.44}, "method": "Learned potentials made this structure. NEP89 quenched the two films, and PET-MAD relaxed them, and then, with every mass set to 25 u, melted the middle of the stack at 5000 K, held it at 3200 K for 4.5 ps, cooled it to 1400 K in 9 ps and then to 100 K, and relaxed it. r²SCAN in our DFT code at 500 eV (PAW, Γ point, dipole correction) then relaxed it for up to 12 steps, towards 0.12 eV/Å. Atoms tagged 0 stayed where the potentials put them, and those tagged 2 moved as one body. The undoped stacks' and crystalline oxides' values were calculated beforehand in our DFT code, with the same PAW files. A threshold shift is the vacuum step of a blank, which is the same stack with a layer of HfO₂, less this stack's. The learned potential is poor for open 4f shells, so it melted La in place of Pr, and only the DFT relaxation tells the two apart. There Pr is trivalent, with its 4f electrons held in the core, so their levels are left out of the gap.", "check_against_measurements": "This method missed its check: for six elements, differences between mean shifts were 0.32 V off, where 0.25 was allowed and predicting no change gives 0.44. That supports a large change's direction, and not its size. The other quantities are unchecked. No measured shift was compared for Pr. Measured with Sr alone, in other stacks: the most negative of five caps of unknown dose (Kirsch et al., Applied Physics Letters, 2008), whose shifts were 0.25 to 0.6 V in size (Sivasubramani et al., VLSI Symposium 2007).", "limits": "There is no silicon channel, gate metal or fixed charge, and the layer was put at the interface by hand. The potentials have no explicit long-range electrostatics. PET-MAD's energies favour large dipoles more than r²SCAN's do, so it probably exaggerates differences between layers. The slab's free faces can set its gap. The melt's height is fixed by an assumed volume for each oxide, which the added thickness mostly repeats.", "note": "This is one small glass. Its step scatters from glass to glass by 0.6 to 1.2 V, depending on the layer, so only the mean of many is a prediction. A state's shares are as our DFT code divides it among the atoms, and another division would give other shares.", "caution": "Some of these results are doubtful; see the notes after them.", "zero_of_the_shifts": "The blank only adds HfO₂ to HfO₂, which should shift nothing, yet its vacuum step lies 0.26 ± 0.05 V from that of the stack with no layer, for an unknown cause. So the zero of these shifts is unsure by about that much, and those from the blank were mostly more negative than the measured ones.", "threshold_shift_of_all_cells_V": {"mean": -0.888, "standard_error": 0.077, "cells": 127, "mean_from_the_stack_with_no_layer": -0.621}, "r2SCAN": {"vacuum_step_hafnia_less_silica_eV": -1.402, "slab_gap_eV": 3.472, "highest_filled_state_shares": {"O": 0.93, "Si": 0.05, "Hf": 0.0, "Sr": 0.01, "Pr": 0.0}, "lowest_empty_state_shares": {"O": 0.39, "Si": 0.0, "Hf": 0.61, "Sr": 0.0, "Pr": 0.0}, "threshold_shift_V": -0.238, "largest_force_left_eV_per_angstrom": 0.113, "dopants": {"Pr": {"effective_coordination_number": 5.63, "oxygen_bond_angstrom": 2.385, "share_of_its_oxygens_on_Si": 0.17, "share_of_its_oxygens_on_Hf": 0.75}, "Sr": {"effective_coordination_number": 4.48, "oxygen_bond_angstrom": 2.496, "share_of_its_oxygens_on_Si": 0.68, "share_of_its_oxygens_on_Hf": 0.41}}, "Si_O_Si_bridges": 43, "oxygens_on_one_Si": 10, "O_O_bonds": 0}, "HSE06_on_that_structure": {"vacuum_step_hafnia_less_silica_eV": -1.558, "slab_gap_eV": 4.526}, "structure_from_the_learned_potentials": {"cell_angstrom": [10.5, 10.5, 29.0], "elements": "O O Si O Si O Si O O O O Si O Si O O Si O O O O O O Si O O O O Si O O O Si Si Si O O Si O O Si O Si O O Si Si O O Si O Si Si O Si Si O O O O O O O O O O O Si O O Si Si O O Hf Hf O O O Hf Hf O O O O Hf Hf O Hf O Hf Hf O O O O O O O Hf Hf O O O O O O O O O Hf Hf O O O Hf Hf O O Hf O Hf O O O O Hf O Hf Hf O Hf Hf O O O O O Hf O Hf O O O Sr O O Sr Sr O O Sr Pr Pr O O Sr O Sr O O", "tags": "00001100111011010101000000110000100001011011001110101111010001100100101011122122111212212221211121221111211112211212122221222111222112221212122111111111111111111", "positions_angstrom": [[2.664, 7.051, 7.453], [5.564, 3.476, 7.924], [6.219, 0.589, 6.954], [2.446, 10.055, 8.864], [3.79, 2.995, 11.911], [6.457, 0.977, 10.55], [6.163, 3.412, 6.423], [1.375, 8.033, 5.42], [8.26, 9.615, 11.01], [6.731, 6.577, 10.001], [0.591, 5.524, 11.171], [8.824, 4.387, 7.242], [5.517, 6.86, 12.244], [9.471, 2.151, 12.992], [7.292, 1.156, 8.066], [9.766, 1.773, 14.564], [5.41, 6.345, 5.93], [4.131, 7.053, 9.835], [6.736, 7.254, 5.621], [0.284, 10.038, 10.187], [0.376, 8.959, 7.671], [8.032, 5.595, 7.921], [9.531, 3.603, 8.482], [0.558, 3.048, 8.504], [3.46, 4.846, 8.502], [6.916, 9.828, 6.219], [10.5, 3.354, 12.518], [7.27, 3.374, 9.824], [0.179, 8.973, 6.073], [4.008, 6.889, 5.236], [3.392, 2.081, 8.524], [5.607, 4.732, 5.606], [1.021, 3.98, 11.423], [7.649, 8.38, 6.412], [3.836, 6.4, 8.38], [9.908, 4.815, 6.101], [5.872, 1.86, 5.957], [10.226, 8.103, 13.924], [5.21, 6.528, 7.529], [1.264, 7.798, 9.962], [9.462, 0.186, 10.822], [7.77, 8.082, 8.022], [5.478, 7.371, 10.734], [9.28, 6.942, 9.935], [9.162, 8.438, 5.774], [3.307, 0.58, 7.902], [7.967, 6.802, 8.98], [10.42, 7.822, 12.282], [3.296, 1.492, 12.056], [0.934, 4.253, 5.995], [2.466, 4.031, 12.153], [4.21, 3.451, 8.788], [7.453, 1.855, 9.552], [6.484, 10.145, 12.886], [1.1, 9.183, 9.084], [6.693, 10.072, 11.298], [0.987, 2.714, 5.374], [4.424, 3.452, 10.424], [1.383, 4.032, 7.525], [1.86, 5.415, 5.362], [4.829, 0.07, 7.65], [1.076, 3.132, 10.037], [8.995, 1.407, 9.924], [2.594, 0.757, 6.447], [7.766, 3.491, 6.442], [9.975, 0.771, 12.249], [0.278, 0.039, 5.566], [2.464, 6.873, 5.833], [5.694, 8.974, 10.631], [0.528, 1.597, 7.755], [0.108, 7.027, 10.854], [1.073, 1.298, 6.226], [5.157, 5.411, 18.063], [2.153, 6.55, 16.722], [8.975, 5.188, 19.559], [2.498, 8.666, 23.343], [1.028, 8.669, 21.95], [2.79, 3.804, 18.82], [8.998, 8.677, 21.743], [2.5, 1.664, 23.343], [8.985, 8.524, 19.573], [9.723, 10.384, 19.987], [9.778, 7.888, 17.592], [1.352, 10.418, 23.764], [6.408, 10.273, 15.986], [2.499, 5.162, 23.341], [10.416, 3.416, 22.228], [10.307, 3.334, 20.095], [7.753, 5.168, 23.327], [3.797, 6.915, 23.713], [5.162, 6.917, 22.238], [5.888, 10.336, 17.869], [3.796, 10.415, 23.718], [7.952, 5.5, 17.737], [0.216, 6.85, 14.812], [7.735, 6.857, 19.82], [8.999, 1.667, 21.745], [7.448, 2.578, 16.062], [1.031, 5.165, 21.944], [5.16, 10.416, 22.24], [3.949, 5.193, 19.644], [9.069, 4.896, 15.23], [7.187, 1.108, 18.763], [7.363, 8.975, 18.464], [3.744, 8.67, 21.757], [6.895, 7.229, 16.238], [10.273, 6.976, 20.098], [4.923, 3.377, 20.127], [4.558, 10.385, 19.956], [6.274, 8.668, 21.944], [5.163, 3.416, 22.237], [3.65, 1.767, 19.541], [1.841, 1.417, 18.968], [6.276, 1.665, 21.951], [7.801, 3.556, 19.653], [10.418, 6.917, 22.226], [3.594, 8.519, 19.599], [9.049, 6.92, 23.696], [6.606, 10.414, 23.762], [7.751, 8.668, 23.329], [9.002, 5.169, 21.742], [8.828, 6.647, 16.096], [1.352, 3.417, 23.764], [9.048, 10.419, 23.706], [3.748, 1.663, 21.757], [1.969, 8.814, 18.522], [6.402, 7.017, 18.249], [9.653, 2.081, 17.781], [7.754, 1.666, 23.333], [10.414, 10.419, 22.23], [3.796, 3.412, 23.713], [0.974, 3.127, 18.316], [8.84, 1.745, 19.63], [6.276, 5.168, 21.943], [6.607, 3.42, 23.758], [1.355, 6.914, 23.759], [2.542, 6.631, 19.713], [9.047, 3.418, 23.698], [1.117, 6.908, 18.303], [3.748, 5.163, 21.757], [9.356, 3.118, 15.957], [1.03, 1.668, 21.948], [6.608, 6.918, 23.757], [0.927, 3.343, 16.328], [8.895, 10.263, 15.954], [0.06, 5.102, 18.234], [5.038, 7.02, 20.092], [2.238, 10.006, 12.499], [1.724, 5.036, 14.876], [4.779, 8.538, 17.92], [8.673, 8.201, 14.51], [6.695, 4.457, 11.728], [6.33, 3.353, 17.878], [5.843, 8.355, 14.251], [4.893, 3.429, 12.998], [4.653, 1.513, 17.816], [6.082, 1.681, 14.145], [7.963, 2.6, 12.849], [2.376, 8.871, 16.04], [0.549, 9.421, 14.36], [3.764, 9.038, 14.195]]}, "structure_after_r2SCAN": {"cell_angstrom": [10.5, 10.5, 29.0], "elements": "O O Si O Si O Si O O O O Si O Si O O Si O O O O O O Si O O O O Si O O O Si Si Si O O Si O O Si O Si O O Si Si O O Si O Si Si O Si Si O O O O O O O O O O O Si O O Si Si O O Hf Hf O O O Hf Hf O O O O Hf Hf O Hf O Hf Hf O O O O O O O Hf Hf O O O O O O O O O Hf Hf O O O Hf Hf O O Hf O Hf O O O O Hf O Hf Hf O Hf Hf O O O O O Hf O Hf O O O Sr O O Sr Sr O O Sr Pr Pr O O Sr O Sr O O", "tags": "00001100111011010101000000110000100001011011001110101111010001100100101011122122111212212221211121221111211112211212122221222111222112221212122111111111111111111", "positions_angstrom": [[2.664, 7.051, 7.453], [5.564, 3.476, 7.924], [6.219, 0.589, 6.954], [2.446, 10.055, 8.864], [3.825, 3.05, 11.923], [6.455, 0.944, 10.531], [6.163, 3.412, 6.423], [1.375, 8.033, 5.42], [8.268, 9.566, 10.888], [6.738, 6.556, 9.988], [0.615, 5.484, 11.079], [8.824, 4.387, 7.242], [5.495, 6.846, 12.199], [9.417, 2.095, 12.847], [7.292, 1.156, 8.066], [9.737, 1.755, 14.404], [5.41, 6.345, 5.93], [4.113, 7.037, 9.833], [6.736, 7.254, 5.621], [0.299, 9.993, 10.149], [0.376, 8.959, 7.671], [8.032, 5.595, 7.921], [9.531, 3.603, 8.482], [0.558, 3.048, 8.504], [3.46, 4.846, 8.502], [6.916, 9.828, 6.219], [10.411, 3.328, 12.38], [7.26, 3.365, 9.831], [0.179, 8.973, 6.073], [4.008, 6.889, 5.236], [3.392, 2.081, 8.524], [5.607, 4.732, 5.606], [1.0, 3.944, 11.363], [7.649, 8.38, 6.412], [3.836, 6.4, 8.38], [9.908, 4.815, 6.101], [5.872, 1.86, 5.957], [10.167, 8.029, 13.782], [5.21, 6.528, 7.529], [1.301, 7.749, 9.885], [9.463, 0.142, 10.737], [7.77, 8.082, 8.022], [5.475, 7.352, 10.69], [9.3, 6.911, 9.877], [9.162, 8.438, 5.774], [3.307, 0.58, 7.902], [7.966, 6.799, 8.966], [10.433, 7.795, 12.16], [3.472, 1.515, 12.172], [0.934, 4.253, 5.995], [2.422, 3.973, 12.141], [4.21, 3.451, 8.788], [7.447, 1.847, 9.554], [6.513, 10.009, 12.795], [1.128, 9.15, 9.06], [6.71, 10.008, 11.21], [0.987, 2.714, 5.374], [4.418, 3.459, 10.422], [1.383, 4.032, 7.525], [1.86, 5.415, 5.362], [4.829, 0.07, 7.65], [1.119, 3.065, 10.011], [8.998, 1.393, 9.884], [2.594, 0.757, 6.447], [7.766, 3.491, 6.442], [9.998, 0.717, 12.158], [0.278, 0.039, 5.566], [2.464, 6.873, 5.833], [5.7, 8.942, 10.52], [0.528, 1.597, 7.755], [0.141, 6.987, 10.761], [1.073, 1.298, 6.226], [5.067, 5.088, 17.698], [2.164, 6.358, 16.46], [8.903, 4.884, 19.198], [2.423, 8.35, 22.983], [0.953, 8.353, 21.589], [2.7, 3.485, 18.533], [8.924, 8.361, 21.382], [2.425, 1.348, 22.982], [8.895, 8.221, 19.222], [9.654, 10.077, 19.633], [9.687, 7.614, 17.317], [1.278, 10.101, 23.403], [6.308, 10.069, 15.73], [2.424, 4.846, 22.98], [10.341, 3.099, 21.867], [10.266, 3.037, 19.729], [7.678, 4.852, 22.967], [3.722, 6.599, 23.352], [5.087, 6.6, 21.877], [5.792, 10.052, 17.601], [3.721, 10.099, 23.358], [7.876, 5.152, 17.349], [0.177, 6.762, 14.64], [7.659, 6.52, 19.446], [8.924, 1.35, 21.385], [7.406, 2.378, 15.754], [0.956, 4.849, 21.584], [5.085, 10.1, 21.879], [3.877, 4.883, 19.291], [8.93, 4.797, 14.772], [7.16, 0.815, 18.385], [7.22, 8.674, 18.219], [3.67, 8.354, 21.396], [6.792, 7.005, 15.937], [10.188, 6.649, 19.759], [4.861, 3.073, 19.771], [4.482, 10.086, 19.595], [6.199, 8.351, 21.583], [5.088, 3.099, 21.876], [3.552, 1.48, 19.185], [1.786, 1.089, 18.498], [6.202, 1.348, 21.59], [7.747, 3.24, 19.338], [10.343, 6.6, 21.865], [3.507, 8.203, 19.261], [8.974, 6.604, 23.335], [6.531, 10.098, 23.401], [7.676, 8.352, 22.968], [8.927, 4.852, 21.382], [8.74, 6.479, 15.768], [1.277, 3.1, 23.403], [8.973, 10.103, 23.345], [3.674, 1.347, 21.396], [1.836, 8.53, 18.292], [6.299, 6.706, 17.909], [9.596, 1.821, 17.426], [7.679, 1.349, 22.972], [10.339, 10.103, 21.87], [3.722, 3.096, 23.352], [0.916, 2.824, 17.937], [8.801, 1.442, 19.271], [6.202, 4.852, 21.582], [6.532, 3.104, 23.398], [1.28, 6.598, 23.398], [2.465, 6.314, 19.383], [8.972, 3.102, 23.338], [1.038, 6.619, 17.991], [3.673, 4.846, 21.396], [9.249, 3.125, 15.735], [0.955, 1.351, 21.587], [6.533, 6.602, 23.396], [0.872, 3.197, 15.988], [8.783, 10.293, 15.658], [-0.048, 4.818, 17.832], [4.968, 6.702, 19.734], [2.133, 10.126, 12.461], [1.769, 4.921, 14.618], [4.666, 8.245, 17.574], [8.594, 8.062, 14.29], [6.782, 4.48, 11.761], [6.265, 3.046, 17.604], [5.717, 8.277, 14.137], [4.888, 3.584, 13.003], [4.595, 1.266, 17.493], [5.903, 1.554, 13.907], [7.891, 2.451, 12.675], [2.235, 8.756, 15.852], [0.407, 9.377, 14.262], [3.626, 9.039, 14.027]]}, "notes_on_the_results": {"known_limit": "Where our DFT code holds a lanthanide's 4f shell in the core, it uses pslibrary's PAW files with an added f projector. That projector was set by agreement with VASP, so a repeat in VASP isn't wholly independent. "}, "run_times": ["melt and quench of 2 cells with the learned potential PET-MAD, 64 runs (161 atoms): 2,069 to 5,123 s each on 4 vCPUs (AMD EPYC, Intel Xeon).", "r²SCAN relaxation in our DFT code, 127 runs (161 atoms): 134 to 1,292 s each on 16 vCPUs (AMD EPYC, Intel Xeon).", "HSE06 single point in our DFT code, 4 runs (161 atoms): 418 to 782 s each on 16 vCPUs (AMD EPYC, Intel Xeon)."]}